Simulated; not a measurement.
{"formula": "Ta12Sn3As", "space_group": "Pmmm", "property": "plasma frequency and Fermi velocity", "method": {"name": "r²SCAN", "program": "The DFT code and BoltzTraP2 26.3.1", "known_error": "In our tests on 28 metals, its plasma frequencies missed the measured ones by 13% in the median and were mostly too high, most of all in the magnets Fe and FeSn, at 1.7 and 2.6 times the measured."}, "notes": ["BoltzTraP2 interpolated the bands from 332 irreducible k-points. The sums over the Fermi surface are at 300 K, without spin–orbit coupling. The plasma frequency is Drude's, unscreened. All electrons are taken to have one mean free path λ, which isn't calculated. Correlations that make electrons heavier are left out.", "The remaining notes are on the crystal's structure and ground state.", "r²SCAN puts grey tin, the reference for Sn, about 0.1 eV per atom too far below white tin, the metal (against the real difference in Mehl et al., arXiv:2010.07168). So a metal's formation energy can be about 0.1 eV too high for each Sn atom, as our fit to measured intermetallics also finds, with a wide scatter. That changes its energy above the hull only where elemental Sn is a competing phase."], "values": {"plasma_frequency_eV": 3.1, "rms_fermi_velocity_1e5_m_per_s": 2.5, "resistivity_times_mean_free_path_1e-16_ohm_m2": 15.3, "lowest_plasma_frequency_eV": 2.98, "highest_plasma_frequency_eV": 3.2, "resistivity_times_mean_free_path_along_best_axis_1e-16_ohm_m2": 14.6, "resistivity_times_mean_free_path_along_worst_axis_1e-16_ohm_m2": 15.8}, "structure": {"cell": {"a": 5.256, "b": 5.251, "c": 10.511}, "sites": [["Ta", "2m", 0, 0.2492, 0], ["Ta", "2n", 0, 0.2522, 0.5], ["Ta", "2s", 0.5, 0, 0.1259], ["Ta", "2s", 0.5, 0, 0.3768], ["Ta", "4x", 0.2518, 0.5, 0.2569], ["Sn", "1f", 0.5, 0.5, 0], ["Sn", "2q", 0, 0, 0.2498], ["As", "1h", 0.5, 0.5, 0.5]], "relaxed_in": "r²SCAN", "starting_structure": "a calculated one, made by putting other elements into a structure from the Materials Project or the Crystallography Open Database and relaxing it with the learned potential PET-OMat"}, "ground_state": {"method": "r²SCAN", "program": "dft", "energy_above_hull_meV_per_atom": 53, "magnetic_order": "none"}, "notes_on_the_results": {"notes": ["The plasma frequency is 3.20 eV along c, 3.11 along b and 2.98 along a, with a root mean square of 3.10. On their own k-mesh, these sums have 1.06 states per eV and atom at the Fermi level.", "The resistivity times λ is 14.6 × 10⁻¹⁶ Ω m² along b, 15.6 along c and 15.8 along a, with a harmonic mean of 15.3."]}, "run_times": {"this_property": ["r²SCAN single point with band energies, 5 runs (16 atoms, 180 k-points): from 9 s (bands at 60 k-points) to 60 s (bands at 320 k-points) on 16 vCPUs, summing to 2.4 min.", "BoltzTraP2, band interpolation and Boltzmann transport, 3 runs (16 atoms): from 3 s (15 bands, 60 irreducible k-points) to 4 s (16 bands, 332 irreducible k-points) on 4 vCPUs (AMD EPYC), summing to 10 s.", "Together these used 40 vCPU-minutes."]}}